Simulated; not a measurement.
{"formula": "Pt3AuO6", "space_group": "Cmmm", "property": "Bader charges", "method": {"name": "r²SCAN, with Bader's analysis of the density", "program": "our DFT code", "known_error": "In our tests on over 100 crystals, our DFT code's and VASP's mean charges of an element differed by 0.01 e in the median, and by about 0.3 e at most, in perchlorates, where our DFT code's match a calculation with all the electrons."}, "notes": ["Sites are numbered by element in the order of the structure's list, and are given only where an element's atoms differ by 0.05 e or more.", "A Bader charge is not an oxidation state: in a salt it's usually smaller, and in an alloy it also counts how the atoms share the space.", "Our own script averages the atoms' charges, and gives any maximum of the density on a bond between two like atoms of a non-metal or metalloid to those atoms.", "Electrons between the atoms, as in an electride, count as an atom's unless the density has a maximum there.", "The values leave out spin–orbit coupling.", "The remaining notes are on the crystal's structure and ground state.", "Without a U, r²SCAN can turn an insulating oxide or halide with moments into a metal.", "r²SCAN can give a metal moments that are too large, or that the real one lacks, and can choose the wrong order."], "values": {"mean_charges_e": {"Pt": 1.42, "Au": 0.92, "O": -0.86}, "charges_of_unlike_sites_e": {"Pt1": 1.06, "Pt2": 1.6}, "mean_basin_volumes_Å3": {"Pt": 14.3, "Au": 16.7, "O": 9.8}}, "structure": {"cell": {"a": 7.306, "b": 10.348, "c": 3.124}, "sites": [["Pt", "2a", 0, 0, 0], ["Pt", "4f", 0.25, 0.25, 0.5], ["Au", "2b", 0.5, 0, 0], ["O", "4j", 0, 0.3384, 0.5], ["O", "8p", 0.1988, 0.1314, 0]], "relaxed_in": "r²SCAN", "starting_structure": "a calculated one from the Alexandria database"}, "ground_state": {"method": "r²SCAN", "program": "our DFT code", "energy_above_hull_meV_per_atom": 102, "magnetic_order": "ferromagnetic"}, "run_times": {"this_property": ["Our DFT code, r²SCAN single point with Bader charges (10 atoms, 768 k-points, spin-polarised): 27 s on 16 vCPUs (AMD EPYC)."]}}